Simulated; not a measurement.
{"formula": "PtHg", "space_group": "P4/mmm", "property": "formation and cohesive energy", "units": {"formation energy": "eV per atom", "cohesive energy": "eV per atom"}, "notes": ["The measured volume is a single paper's, mostly at room temperature, and other papers' can differ from it by 1 or 2%.", "These energies are for 0 K, without zero-point motion, and without spin–orbit coupling unless their method names it.", "The starting structure is a measured one from the Crystallography Open Database, with 2 atoms in the primitive cell.", "A method without structure_from relaxed the crystal itself. Its time sums all of its runs on this crystal, with any search of magnetic orders. A method with structure_from starts from that ground state, whose runs its time leaves out, and so does one with relaxed_again_from, which then relaxes the crystal by its own method. Runs on elements and free atoms, which many crystals share, are mostly left out too. Machines differ, so like runs' times can differ severalfold. K-points are counted before symmetry."], "calculated": {"the local density approximation": [{"method": "LDA", "program": "our DFT code", "notes": ["Its PAW files were made for PBE, and in tests two programs' LDA formation energies typically differed by 0.01 eV per atom, and by 0.02 in oxides."], "values": {"formation energy": -0.047}, "volume_above_measured_percent": -0.9, "vCPU_hours": 0.052, "longest_run": "Our DFT code, LDA relaxation (2 atoms, 2,592 k-points, 5 steps): 12 s on 4 vCPUs (Intel Xeon)"}], "GGAs": [{"method": "AM05", "program": "VASP 6.6.1", "values": {"formation energy": -0.023}, "volume_above_measured_percent": 1.2}, {"method": "BLYP", "program": "our DFT code", "values": {"formation energy": 0.277}, "volume_above_measured_percent": 15.4, "vCPU_hours": 0.05, "longest_run": "Our DFT code, BLYP relaxation (2 atoms, 2,592 k-points, 5 steps): 13 s on 4 vCPUs (Intel Xeon)"}, {"method": "PBE", "program": "our DFT code", "values": {"formation energy": 0.04}, "volume_above_measured_percent": 7.0, "vCPU_hours": 0.047, "longest_run": "Our DFT code, PBE relaxation (2 atoms, 5,632 k-points, 6 steps): 11 s on 4 vCPUs (AMD EPYC)"}, {"method": "PBEsol", "program": "our DFT code", "values": {"formation energy": -0.032}, "volume_above_measured_percent": 1.6, "vCPU_hours": 0.056, "longest_run": "Our DFT code, PBEsol relaxation (2 atoms, 5,808 k-points, 5 steps): 14 s on 4 vCPUs (Intel Xeon)"}, {"method": "revPBE", "program": "our DFT code", "values": {"formation energy": 0.159}, "volume_above_measured_percent": 9.0, "vCPU_hours": 0.056, "longest_run": "Our DFT code, revPBE relaxation (2 atoms, 5,632 k-points, 5 steps): 13 s on 4 vCPUs (Intel Xeon)"}, {"method": "RPBE", "program": "our DFT code", "values": {"formation energy": 0.206}, "volume_above_measured_percent": 9.9, "vCPU_hours": 0.049, "longest_run": "Our DFT code, RPBE relaxation (2 atoms, 5,400 k-points, 5 steps): 13 s on 4 vCPUs (Intel Xeon)", "notes_on_the_results": {"notes": ["Its formation energy is from fcc Pt (space group Fm-3m) and fcc Hg (space group Fm-3m, not its usual form)."]}}], "GGAs with dispersion forces": [{"method": "BEEF-vdW", "program": "VASP 6.6.1", "values": {"formation energy": 0.155}, "volume_above_measured_percent": 10.7, "notes_on_the_results": {"notes": ["Its formation energy is from fcc Pt (space group Fm-3m, ferromagnetic in BEEF-vdW, unlike the real metal) and fcc Hg (space group Fm-3m, not its usual form; BEEF-vdW hardly binds mercury, so this is a much expanded insulator, and not the metal)."]}}, {"method": "optB86b-vdW", "program": "VASP 6.6.1", "values": {"formation energy": 0.01}, "volume_above_measured_percent": 4.5}, {"method": "optB88-vdW", "program": "VASP 6.6.1", "values": {"formation energy": 0.051}, "volume_above_measured_percent": 7.4}, {"method": "PBE+D3", "program": "our DFT code", "values": {"formation energy": -0.01}, "volume_above_measured_percent": 3.1, "vCPU_hours": 0.053, "longest_run": "Our DFT code, PBE+D3 relaxation (2 atoms, 5,808 k-points, 6 steps): 13 s on 4 vCPUs (AMD EPYC)"}, {"method": "rev-vdW-DF2", "program": "VASP 6.6.1", "values": {"formation energy": 0.022}, "volume_above_measured_percent": 4.9}, {"method": "revPBE+D3", "program": "our DFT code", "values": {"formation energy": -0.018}, "volume_above_measured_percent": 1.3, "vCPU_hours": 0.048, "longest_run": "Our DFT code, revPBE+D3 relaxation (2 atoms, 2,592 k-points, 5 steps): 12 s on 4 vCPUs (AMD EPYC)"}, {"method": "rVV10", "program": "VASP 6.6.1", "values": {"formation energy": 0.052}, "volume_above_measured_percent": 10.8}, {"method": "vdW-DF-cx", "program": "VASP 6.6.1", "values": {"formation energy": -0.017}, "volume_above_measured_percent": 2.5}, {"method": "vdW-DF2", "program": "VASP 6.6.1", "values": {"formation energy": 0.263}, "volume_above_measured_percent": 21.8, "notes_on_the_results": {"notes": ["Its formation energy is from fcc Pt (space group Fm-3m) and fcc Hg (space group Fm-3m, not its usual form)."]}}, {"method": "vdW-DF3-opt2", "program": "VASP 6.6.1", "values": {"formation energy": 0.017}, "volume_above_measured_percent": 4.5}], "meta-GGAs": [{"method": "LAK", "program": "VASP 6.6.1", "values": {"formation energy": 0.247}, "volume_above_measured_percent": 13.2, "notes_on_the_results": {"notes": ["Its formation energy is from fcc Pt (space group Fm-3m, ferromagnetic in LAK, unlike the real metal) and fcc Hg (space group Fm-3m, not its usual form)."]}}, {"method": "MS2", "program": "VASP 6.6.1", "values": {"formation energy": -0.049}, "volume_above_measured_percent": 1.0}, {"method": "OFR2", "program": "VASP 6.6.1", "notes": ["In our tests this functional took one or more elements, which it isn't run on, to energies that seem too low by over 0.1 eV per atom. A compound could do the same."], "values": {"formation energy": -0.012}, "volume_above_measured_percent": 2.4}, {"method": "revTPSS", "program": "VASP 6.6.1", "notes": ["In our tests this functional took one or more elements, which it isn't run on, to energies that seem too low by over 0.1 eV per atom. A compound could do the same."], "values": {"formation energy": -0.075}, "volume_above_measured_percent": 1.4}, {"method": "r²SCAN", "program": "our DFT code", "values": {"formation energy": -0.012, "cohesive energy": 3.08}, "volume_above_measured_percent": 4.2, "vCPU_hours": 0.061, "longest_run": "Our DFT code, r²SCAN relaxation (2 atoms, 5,808 k-points, 7 steps): 16 s on 4 vCPUs (Intel Xeon)"}, {"method": "r²SCAN", "program": "VASP 6.6.1", "values": {"formation energy": -0.011, "cohesive energy": 3.07}, "volume_above_measured_percent": 4.3}, {"method": "r²SCAN+D3", "program": "our DFT code", "values": {"formation energy": -0.037}, "volume_above_measured_percent": 2.5, "vCPU_hours": 0.053, "longest_run": "Our DFT code, r²SCAN+D3 relaxation (2 atoms, 5,808 k-points, 7 steps): 13 s on 4 vCPUs (AMD EPYC)"}, {"method": "r²SCAN+D4", "program": "our DFT code", "values": {"formation energy": -0.03}, "volume_above_measured_percent": 3.2, "vCPU_hours": 0.051, "longest_run": "Our DFT code, r²SCAN+D4 relaxation (2 atoms, 5,808 k-points, 7 steps): 13 s on 4 vCPUs (AMD EPYC)"}, {"method": "r²SCAN+rVV10", "program": "our DFT code", "values": {"formation energy": -0.045, "cohesive energy": 3.48}, "volume_above_measured_percent": 2.5, "vCPU_hours": 0.093, "longest_run": "Our DFT code, r²SCAN+rVV10 relaxation (2 atoms, 2,592 k-points, 6 steps): 10 s on 4 vCPUs (AMD EPYC)"}, {"method": "SCAN", "program": "VASP 6.6.1", "values": {"formation energy": 0.066}, "volume_above_measured_percent": 2.3, "notes_on_the_results": {"notes": ["Its formation energy is from fcc Pt (space group Fm-3m, ferromagnetic in SCAN, unlike the real metal) and simple cubic Hg (space group Pm-3m; SCAN puts this form 1 meV per atom lower than α-Hg)."]}}, {"method": "r²SCAN+rVV10, corrected for spin–orbit coupling", "program": "our DFT code", "structure_from": "r²SCAN+rVV10", "spin_orbit_shift_from": {"formation energy": "r²SCAN+rVV10+SOC in our DFT code"}, "values": {"formation energy": -0.047}, "vCPU_hours": 0.031, "longest_run": "Our DFT code, r²SCAN+rVV10+SOC single point with density of states (2 atoms, 4,000 k-points): 7 s on 16 vCPUs (AMD EPYC)"}, {"method": "r²SCAN, corrected for spin–orbit coupling", "program": "our DFT code", "structure_from": "r²SCAN", "spin_orbit_shift_from": {"formation energy": "r²SCAN+SOC in our DFT code"}, "values": {"formation energy": -0.014}, "vCPU_hours": 0.036, "longest_run": "Our DFT code, r²SCAN+SOC single point with density of states (2 atoms, 4,000 k-points): 8 s on 16 vCPUs (AMD EPYC)"}], "hybrid functionals": [{"method": "B3LYP", "program": "our DFT code", "values": {"formation energy": 0.08}, "volume_above_measured_percent": 10.9, "vCPU_hours": 2.0, "longest_run": "Our DFT code, B3LYP single point (2 atoms, 1,372 k-points, spin-polarised): 3.0 min on 16 vCPUs (AMD EPYC)", "notes_on_the_results": {"notes": ["Its formation energy is from fcc Pt (space group Fm-3m, ferromagnetic in the lowest state that our search found in B3LYP, unlike the real metal) and solid Hg (space group R-3m)."]}}, {"method": "HSE06", "program": "our DFT code", "values": {"formation energy": -0.123}, "volume_above_measured_percent": 3.8, "vCPU_hours": 0.99, "longest_run": "Our DFT code, HSE06 relaxation (2 atoms, 1,372 k-points, 4 steps): 85 s on 16 vCPUs (AMD EPYC)", "notes_on_the_results": {"notes": ["Its formation energy is from fcc Pt (space group Fm-3m, ferromagnetic in the lowest state that our search found in HSE06, unlike the real metal; the moments lower it by about 40 meV per atom) and solid Hg (space group R-3m)."]}}, {"method": "HSE06+D3", "program": "our DFT code", "values": {"formation energy": -0.18}, "volume_above_measured_percent": -1.0, "vCPU_hours": 1.4, "longest_run": "Our DFT code, HSE06+D3 relaxation (2 atoms, 1,372 k-points, 7 steps): 2.5 min on 16 vCPUs (AMD EPYC)", "notes_on_the_results": {"notes": ["Its formation energy is from fcc Pt (space group Fm-3m, ferromagnetic in the lowest state that our search found in HSE06+D3, unlike the real metal; the moments lower it by about 40 meV per atom) and solid Hg (space group R-3m)."]}}, {"method": "HSEsol", "program": "our DFT code", "values": {"formation energy": -0.164}, "volume_above_measured_percent": 0.7, "vCPU_hours": 1.3, "longest_run": "Our DFT code, HSEsol relaxation (2 atoms, 1,372 k-points, 5 steps): 1.8 min on 16 vCPUs (AMD EPYC)", "notes_on_the_results": {"notes": ["Its formation energy is from fcc Pt (space group Fm-3m, ferromagnetic in the lowest state that our search found in HSEsol, unlike the real metal) and solid Hg (space group R-3m)."]}}, {"method": "PBE0", "program": "our DFT code", "values": {"formation energy": -0.14}, "volume_above_measured_percent": 4.0, "vCPU_hours": 2.6, "longest_run": "Our DFT code, PBE0 single point (2 atoms, 1,372 k-points, spin-polarised): 3.9 min on 16 vCPUs (AMD EPYC)", "notes_on_the_results": {"notes": ["Its formation energy is from fcc Pt (space group Fm-3m, ferromagnetic in the lowest state that our search found in PBE0, unlike the real metal) and bcc Hg (space group Im-3m; PBE0 puts this form 18 meV per atom lower than α-Hg)."]}}, {"method": "r²SCAN0", "program": "our DFT code", "values": {"formation energy": -0.144}, "volume_above_measured_percent": 2.6, "vCPU_hours": 2.8, "longest_run": "Our DFT code, r²SCAN0 single point (2 atoms, 1,372 k-points, spin-polarised): 3.8 min on 16 vCPUs (Intel Xeon)", "notes_on_the_results": {"notes": ["Its formation energy is from fcc Pt (space group Fm-3m, ferromagnetic in the lowest state that our search found in r²SCAN0, unlike the real metal) and bcc Hg (space group Im-3m; r²SCAN0 puts this form 18 meV per atom lower than α-Hg)."]}}, {"method": "r²SCANh", "program": "our DFT code", "values": {"formation energy": -0.066}, "volume_above_measured_percent": 3.6, "vCPU_hours": 1.8, "longest_run": "Our DFT code, r²SCANh relaxation (2 atoms, 1,372 k-points, 4 steps): 2.4 min on 16 vCPUs (Intel Xeon)", "notes_on_the_results": {"notes": ["Its formation energy is from fcc Pt (space group Fm-3m, ferromagnetic in the lowest state that our search found in r²SCANh, unlike the real metal) and bcc Hg (space group Im-3m; r²SCANh puts this form 12 meV per atom lower than α-Hg)."]}}, {"method": "HSE06, corrected for spin–orbit coupling", "program": "our DFT code", "structure_from": "HSE06", "spin_orbit_shift_from": {"formation energy": "r²SCAN+SOC in our DFT code"}, "values": {"formation energy": -0.126}, "vCPU_hours": 0.036, "longest_run": "Our DFT code, r²SCAN+SOC single point with density of states (2 atoms, 4,000 k-points): 8 s on 16 vCPUs (AMD EPYC)", "notes_on_the_results": {"notes": ["Its formation energy is from fcc Pt (space group Fm-3m, ferromagnetic in the lowest state that our search found in HSE06, unlike the real metal; the moments lower it by about 40 meV per atom) and solid Hg (space group R-3m)."]}}]}}